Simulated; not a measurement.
{"formula": "Hf", "space_group": "P6_3/mmc", "property": "sound speeds, the Debye temperature, and rough estimates of the thermal conductivity", "method": {"name": "Christoffel's equation for sound, starting from the crystal as relaxed in optB86b-vdW", "program": "VASP 6.6.1", "run_in": "optB86b-vdW", "by_quantity": ["Debye temperature, longitudinal speed of sound, transverse speed of sound: optB86b-vdW, from the elastic constants"], "in_general": "The elastic constants, from strained cells in the ground state's own method, give the speeds and the Debye temperature. Cahill's model gives the conductivity of a glass, and Slack's formula a rough one for the crystal, with no scattering calculated and the anharmonicity guessed from Poisson's ratio. In our test on 51 measured crystals, with r²SCAN's elastic constants, Slack's was typically off by a factor of 2.6, either way. The ground state's own program gives the stresses. Our own scripts fit the elastic constants to them, and apply the published formulas."}, "structure": {"cell": {"a": 3.171, "c": 5.017}, "sites": [["Hf", "2c", "1/3", "2/3", 0.25]], "relaxed_in": "optB86b-vdW", "starting_structure": "a measured one from the Crystallography Open Database"}, "values": {"longitudinal_sound_speed_of_a_polycrystal_in_km/s": 3.73, "shear_sound_speed_of_a_polycrystal_in_km/s": 2.03, "Debye_mean_of_the_sound_speeds_in_km/s": 2.26, "highest_sound_speed_in_any_direction_in_km/s": 3.88, "lowest_sound_speed_in_any_direction_in_km/s": 1.94, "acoustic_impedance_of_a_polycrystal_in_MRayl": 50.6, "Debye_temperature_from_the_elastic_constants_in_K": 241, "least_lattice_thermal_conductivity_at_300_K_by_Cahill's_model_in_W/(m_K)": 0.53, "lattice_thermal_conductivity_at_300_K_by_Slack's_formula_in_W/(m_K)": null}, "notes_on_the_results": {"notes": ["Sound, from the elastic constants by VASP's optB86b-vdW: in a polycrystal 3.73 km/s lengthwise and 2.03 in shear, from a bulk modulus of 114 GPa, a shear modulus of 55.7 GPa and a density of 13.57 g/cm³. Its acoustic impedance is 50.6 MRayl.", "The three waves' speeds in km/s are 3.73, 2.05 and 1.94 along a; 3.88, 1.94 and 1.94 along c. Over all directions they range from 1.94 to 3.88.", "Debye temperature: 241 K, from a mean speed of 2.26 km/s, which is over the single crystal's directions and weights the slowest waves most.", "Cahill's model gives 0.53 W/(m K) at 300 K for the conductivity that its lattice would have as a glass, which is roughly the least that it could have.", "In optB86b-vdW it is a metal, whose electrons carry and scatter heat, so Slack's estimate is left out."]}, "run_times": {"this_calculation": ["The learned potential PET-OMat, finite-difference Hessian to precondition DFT's relaxation, 4 runs (2 atoms): 1 to 10 s each on 4 vCPUs (AMD EPYC), summing to 22 s.", "VASP, optB86b-vdW relaxation in a fixed cell for the elastic constants, 4 runs (2 atoms, 10,816 k-points): from 58 s (1 step) to 11 min (3 steps) on 16 vCPUs, summing to 20 min.", "Together these used 5.2 vCPU-hours."]}}